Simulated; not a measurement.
{"conductor": "Mo (bcc)", "boundary": "Σ5 (310)[001] symmetric tilt boundary", "disorientation_deg": 36.9, "guest": "Sn", "series": ["The resistance that guests add to the Σ5 (310)[001] symmetric tilt boundary of Mo (bcc)", "The resistance that Sn adds to conductors' grain boundaries"], "method": "Landauer transmission at zero bias between two semi-infinite perfect crystals, from plane-wave PAW DFT in our DFT code, in r²SCAN, PBEsol and LAK (the meta-GGA of Lebeda, Aschebrock and Kümmel), all on one structure. The junction's potential comes from a slab of 49 atoms, with about 15 Å or more of each crystal, k-points that span 38 Å or more, a Gaussian smearing of 0.1 eV and no search for lower electronic states. Each crystal's potential comes from a bulk run of its own. The plane waves fade out smoothly around 450 eV in r²SCAN, 300 eV in PBEsol and 570 eV in LAK. The conductance per area, G, is averaged over the electrons' energies at 300 K, with the atoms at rest, and is summed over 1,737 inequivalent k-points in r²SCAN, which the program refined. With G₁ and G₂ the perfect crystals' ballistic conductances, the specific resistance is 1/G − (1/G₁ + 1/G₂)/2, a formula that takes the arriving electrons' directions to be randomised. 1 fΩ m² is 10⁻¹⁵ Ω m². Those sizes and methods are of the cell with 6.37 guests per nm². The clean boundary has the same cutoffs, in its own repeat.", "structure_found_by": "The clean boundary is flat, ordered and at 0 K. 1,734 trials on interatomic potentials, ranked by the learned potential PET-MAD, proposed its forms. r²SCAN relaxed the best in a periodic bicrystal, whose boundaries are about 13 Å apart, and this is the lowest that ended soundly, or the simplest that ties with it. It was then set between two perfect crystals at r²SCAN's lattice, which were held at the offset of that bicrystal's grains, and r²SCAN relaxed the 19 Å between them again, in a slab with about 7 Å or more of each. At 1.27 guests per nm², a learned potential proposed the guest's sites, r²SCAN relaxed 4 of them, and the lowest sound one was taken. Each denser cell starts from that site in a smaller repeat, with no new search, so it needn't be the lowest form at its coverage, and whether it would form wasn't calculated. Every cell was relaxed as a bicrystal with guests at one of its two boundaries, whose grains could part and slide, and then between perfect crystals as the clean one was. The guests are an ordered array, and not a random one. The dilute guest had no moment over 0.1 μB, so no cell has spin.", "tests": "On 15 ordered grain boundaries in 11 conductors, 25 Å of each crystal in the slab changed the resistance by at most 0.5%. Relaxing a region about 10 Å thicker around each of those boundaries changed its resistance by at most 2%. As a second code, SIESTA with TBtrans repeated 200 of our smaller ordered boundaries in PBEsol, on the same structures and by the same formula. Of those, 95 had a guest, and 183 were drawn at random. It gave no result on 2 more. Our DFT code's whole resistance differed from SIESTA's by a median 1.3%, and by at most 20%. In seven null tests, in which the guest was the host's own atom in a shaken supercell, the resistance came within 1.5% of the clean boundary's, and our margin for a real change is twice that. Without the refined run, what the guests add in the main method moved by a median 0.2% of the clean boundary's resistance, and by at most 3%, in 51 cells of 19 cases. A null test at copper's coherent twin was then 3.6% off, so without that run the margin is 7% at a boundary that reflects under a tenth.", "lab_check": "We found no usable measurement of what a known amount of an impurity adds to a boundary's resistance. On elemental metals' clean boundaries this method missed its lab check, as in earlier studies, since real polycrystals resisted up to several times as much.", "the_dilute_site": {"about": "In r²SCAN, PBEsol and RPBE, on r²SCAN's structures, scaled to each method's lattice, at a fixed length and at 0 K. A negative energy favours the boundary over the guest's lowest site in the bulk. In 20 tests, twice the area moved such an energy by about 0.04 eV on average (3 to 6% of the mean size), and by 0.2 eV at most. The lab check above isn't of these energies.", "sort": "in place of Mo", "distance_from_the_boundary's_plane_A": 0.0, "segregation_energy_eV": {"r²SCAN": -0.65, "PBEsol": -0.65, "RPBE": -0.67}}, "by_coverage": [{"guests_per_nm2": 1.27, "guests'_spacing_along_their_rows_and_between_those_A": [9.3, 8.4], "doubts": ["Some of these results are doubtful; see the notes after them."], "results": {"r²SCAN": {"specific_resistance_fOhm_m2": 0.855, "conductance_per_fOhm_m2": 0.5986, "perfect_crystal's_ballistic_conductance_per_fOhm_m2": 1.23, "percent_of_channels_reflected": 51.2, "program's_estimate_of_the_k_sum's_error_in_the_conductance_percent": 0.9}, "PBEsol": {"specific_resistance_fOhm_m2": 0.816, "conductance_per_fOhm_m2": 0.6225, "perfect_crystal's_ballistic_conductance_per_fOhm_m2": 1.27, "percent_of_channels_reflected": 50.8, "program's_estimate_of_the_k_sum's_error_in_the_conductance_percent": 0.9}, "LAK": {"specific_resistance_fOhm_m2": 0.9, "conductance_per_fOhm_m2": 0.5727, "perfect_crystal's_ballistic_conductance_per_fOhm_m2": 1.18, "percent_of_channels_reflected": 51.6, "program's_estimate_of_the_k_sum's_error_in_the_conductance_percent": 0.8}}, "clean_boundary's_specific_resistance_fOhm_m2": {"r²SCAN": 0.668, "PBEsol": 0.638, "LAK": 0.703}, "added_resistance_fOhm_m2": {"r²SCAN": 0.187, "PBEsol": 0.179, "LAK": 0.197}, "added_as_percent_of_the_clean": {"r²SCAN": 28, "PBEsol": 28, "LAK": 28}, "agreement": "All 3 methods with a value have it raise the resistance, by 28%.", "in_r²SCAN": {"guest's_neighbours_within_1.25_times_its_shortest_bonds_A": {"Mo": [2.72, 2.72, 2.8, 2.8, 3.01, 3.01, 3.1, 3.1, 3.16, 3.16, 3.18, 3.18, 3.37, 3.37]}, "widening_over_the_clean_boundary_A": 0.06, "grains'_slide_from_the_start_A": 0.03, "largest_change_in_a_distance_under_3.5_A_from_the_start_A": 0.03, "guest's_Bader_charge_e": -0.22}, "notes_on_the_results": {"doubts": ["In r²SCAN and PBEsol and LAK this cell or the clean one lacks the second, refined self-consistent run, so their difference is less sure."]}}, {"guests_per_nm2": 3.19, "guests'_spacing_along_their_rows_and_between_those_A": [5.2, 6.0], "doubts": ["Some of these results are doubtful; see the notes after them."], "results": {"r²SCAN": {"specific_resistance_fOhm_m2": 1.08, "conductance_per_fOhm_m2": 0.5266, "perfect_crystal's_ballistic_conductance_per_fOhm_m2": 1.23, "percent_of_channels_reflected": 57.1, "program's_estimate_of_the_k_sum's_error_in_the_conductance_percent": 0.7}, "PBEsol": {"specific_resistance_fOhm_m2": 1.02, "conductance_per_fOhm_m2": 0.5528, "perfect_crystal's_ballistic_conductance_per_fOhm_m2": 1.27, "percent_of_channels_reflected": 56.4, "program's_estimate_of_the_k_sum's_error_in_the_conductance_percent": 0.8}, "LAK": {"specific_resistance_fOhm_m2": 1.16, "conductance_per_fOhm_m2": 0.4979, "perfect_crystal's_ballistic_conductance_per_fOhm_m2": 1.18, "percent_of_channels_reflected": 57.9, "program's_estimate_of_the_k_sum's_error_in_the_conductance_percent": 0.8}}, "clean_boundary's_specific_resistance_fOhm_m2": {"r²SCAN": 0.668, "PBEsol": 0.638, "LAK": 0.703}, "added_resistance_fOhm_m2": {"r²SCAN": 0.416, "PBEsol": 0.382, "LAK": 0.46}, "added_as_percent_of_the_clean": {"r²SCAN": 62, "PBEsol": 60, "LAK": 65}, "agreement": "All 3 methods with a value have it raise the resistance, by 60% to 65%.", "in_r²SCAN": {"guest's_neighbours_within_1.25_times_its_shortest_bonds_A": {"Mo": [2.74, 2.74, 2.83, 2.83, 2.99, 3.0, 3.09, 3.11, 3.14, 3.15, 3.16, 3.19, 3.38, 3.41]}, "widening_over_the_clean_boundary_A": 0.15, "grains'_slide_from_the_start_A": 0.12, "largest_change_in_a_distance_under_3.5_A_from_the_start_A": 0.19, "guest's_Bader_charge_e": -0.22}, "notes_on_the_results": {"doubts": ["In r²SCAN and PBEsol and LAK this cell or the clean one lacks the second, refined self-consistent run, so their difference is less sure."]}}, {"guests_per_nm2": 6.37, "guests'_spacing_along_their_rows_and_between_those_A": [3.2, 5.0], "doubts": ["Some of these results are doubtful; see the notes after them."], "results": {"r²SCAN": {"specific_resistance_fOhm_m2": 1.11, "conductance_per_fOhm_m2": 0.5197, "perfect_crystal's_ballistic_conductance_per_fOhm_m2": 1.23, "percent_of_channels_reflected": 57.6, "program's_estimate_of_the_k_sum's_error_in_the_conductance_percent": 0.7}, "PBEsol": {"specific_resistance_fOhm_m2": 1.06, "conductance_per_fOhm_m2": 0.5394, "perfect_crystal's_ballistic_conductance_per_fOhm_m2": 1.26, "percent_of_channels_reflected": 57.3, "program's_estimate_of_the_k_sum's_error_in_the_conductance_percent": 0.7}, "LAK": {"specific_resistance_fOhm_m2": 1.18, "conductance_per_fOhm_m2": 0.4937, "perfect_crystal's_ballistic_conductance_per_fOhm_m2": 1.18, "percent_of_channels_reflected": 58.3, "program's_estimate_of_the_k_sum's_error_in_the_conductance_percent": 0.6}}, "clean_boundary's_specific_resistance_fOhm_m2": {"r²SCAN": 0.668, "PBEsol": 0.638, "LAK": 0.703}, "added_resistance_fOhm_m2": {"r²SCAN": 0.441, "PBEsol": 0.425, "LAK": 0.478}, "added_as_percent_of_the_clean": {"r²SCAN": 66, "PBEsol": 67, "LAK": 68}, "agreement": "All 3 methods with a value have it raise the resistance, by 66% to 68%.", "in_r²SCAN": {"guest's_neighbours_within_1.25_times_its_shortest_bonds_A": {"Mo": [2.89, 2.89, 2.96, 2.96, 2.96, 2.96, 3.03, 3.03, 3.09, 3.09, 3.42, 3.42], "Sn": [3.15, 3.15]}, "widening_over_the_clean_boundary_A": 0.27, "grains'_slide_from_the_start_A": 0.51, "largest_change_in_a_distance_under_3.5_A_from_the_start_A": 0.45, "guest's_Bader_charge_e": -0.16}, "notes_on_the_results": {"doubts": ["From its start at the searched site the grains slid by 0.5 Å, and neighbours' distances changed by up to 0.5 Å. So the boundary has changed its form, and the added resistance includes that.", "In r²SCAN and PBEsol and LAK this cell or the clean one lacks the second, refined self-consistent run, so their difference is less sure."]}}], "the_boundary": {"about": "In r²SCAN, for the clean boundary in the periodic bicrystal. A bond joins atoms within 3.8 Å. An atom is disturbed if its neighbours lie, as a root mean square, over a tenth of the shortest bond from their places in either grain.", "lattice_constants_A": [3.151, 3.151, 3.151], "energy_J_m2": 1.835, "excess_volume_A3_per_A2": 0.24, "repeat's_area_A2": 15.7, "the_boundary's_plane_is": "no mirror or glide plane", "disturbed_atoms_per_nm2": 31.9, "net_bonds_missing_per_nm2": 12.7, "shortest_distances_A": {"bicrystal": {"Mo–Mo": 2.53}, "bulk": {"Mo–Mo": 2.73}}}, "structure_at_6.37_guests_per_nm2": {"guest's_place_among_the_atoms_between_counted_from_0": 9, "repeat_in_the_plane_A": [[3.1508, 0.0, 0.0], [1.5754, 4.9818, 0.0]], "lower_crystal": {"fills_the_heights_below_A": 3.611, "vectors_A": [[3.1508, 0.0, 0.0], [-1.5754, 4.9818, 0.0], [-1.5754, 1.9927, 0.9964]], "atoms_A": [["Mo", 2.82, 1.501, 6.102]]}, "atoms_between_A": [["Mo", 1.248, 2.499, 4.105], ["Mo", 2.825, 4.491, 5.106], ["Mo", 2.824, 1.507, 6.103], ["Mo", 1.251, 3.501, 7.107], ["Mo", 1.254, 0.497, 8.084], ["Mo", 2.832, 2.489, 9.074], ["Mo", 4.398, 4.487, 10.112], ["Mo", 1.255, 1.489, 11.013], ["Mo", 2.824, 3.454, 12.03], ["Sn", 2.893, 0.657, 13.334], ["Mo", 2.963, 3.455, 14.638], ["Mo", 1.381, 1.489, 15.655], ["Mo", 4.539, 4.488, 16.556], ["Mo", 2.955, 2.489, 17.594], ["Mo", 1.382, 0.497, 18.583], ["Mo", 1.385, 3.501, 19.561], ["Mo", 2.962, 1.508, 20.565], ["Mo", 2.962, 4.492, 21.561], ["Mo", 1.388, 2.499, 22.563]], "upper_crystal": {"fills_the_heights_above_A": 23.057, "vectors_A": [[-3.1508, 0.0, 0.0], [1.5754, -4.9818, 0.0], [1.5754, -1.9927, 0.9964]], "atoms_A": [["Mo", 2.966, 1.502, 20.566]]}}, "run_times": ["r²SCAN relaxation between two leads, in our DFT code, 2 runs (33 atoms): 31 to 140 s each on 16 vCPUs (AMD EPYC, AMD EPYC 9755).", "r²SCAN relaxation of a bicrystal and its third vector, in our DFT code (130 atoms): 227 s on 32 vCPUs (AMD EPYC 9755).", "r²SCAN relaxation of a bicrystal and its third vector, in our DFT code (130 atoms): 11 s on one H200.", "r²SCAN relaxation between two leads, in our DFT code, 2 runs (66 to 165 atoms): 168 to 313 s each on 32 vCPUs (AMD EPYC, AMD EPYC 9755).", "r²SCAN transmission in our DFT code, 2 runs (98 to 245 atoms): 1,846 to 8,071 s each on 32 vCPUs (AMD EPYC 9755, Intel Xeon).", "PBEsol transmission in our DFT code, 2 runs (98 to 245 atoms): 825 to 7,346 s each on 32 vCPUs (AMD EPYC, Intel Xeon).", "LAK transmission in our DFT code, in which at least one calculation stopped for want of memory (245 atoms): 820 s on 32 vCPUs (Intel Xeon).", "LAK transmission in our DFT code, 2 runs (98 to 245 atoms): 2,842 to 6,637 s each on 32 vCPUs (AMD EPYC, AMD EPYC 9755).", "r²SCAN transmission in our DFT code, 2 runs (49 atoms): 608 to 2,507 s each on 16 vCPUs (AMD EPYC, Intel Xeon).", "PBEsol transmission in our DFT code, 2 runs (49 atoms): 558 to 1,620 s each on 16 vCPUs (AMD EPYC, AMD EPYC 9755).", "LAK transmission in our DFT code, 2 runs (49 atoms): 961 to 2,890 s each on 16 vCPUs (AMD EPYC, Intel Xeon Platinum 8259CL).", "r²SCAN relaxation of a bicrystal and its third vector, in our DFT code, 4 runs (26 to 52 atoms): 18 to 100 s each on 16 vCPUs (AMD EPYC, AMD EPYC 9755, Intel Xeon 6975P-C)."]}